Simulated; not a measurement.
{"subject": "A step of wet etching: the Si–H bond of SiH(SiH₃)(OH)–H, attacked in water by water, with 3 further water molecules", "context": "The cluster is a free molecule that stands for one site of silicon, with no lattice to hold it. The etchant is met in rinses and every aqueous bath. Clusters and etchants are crossed systematically, so this needn't be a workable etch, and one step's rate isn't a film's etch rate.", "cluster_smiles": "O[SiH:1]([SiH3])[H:2]", "etchant_smiles": "[OH2:3]", "numbered_atoms": "1 is the centre, 2 leaves it, and 3 or an atom like it attacks. Protons on N, O, S and halogens are free to move, so the names are of the starting forms.", "total_charge": 0, "method": {"search": "A learned potential (OrbMol-v2), with a correction for the solvent that we fitted to DFT, searched at random for the complexes, intermediates and saddles, with protons passing directly or by way of the other molecules. It kept only paths on which the named etchant breaks the named bond, though a water may bind the centre too, and which leave the cluster's other bonds whole. So an attack by another of the molecules, on another bond or on a capping group may be faster. Most of that search ran on a quicker network that we taught to copy the potential, which then refined the lowest. All structures are closed shells, so no path by way of radicals, or of the solid's own electrons and holes, was searched.", "structures_and_vibrations": "B3LYP-D4 in PySCF, in a C-PCM continuum of water with SMD's radii (but at least 2 Å for metals), then converged the lowest candidates, followed each saddle downhill to both its ends by relaxations in short steps, and gave the vibrations, by differences of its forces. Its basis is def2-SVP on H to F, and def2-TZVP on heavier atoms without the main groups' f functions, with diffuse functions on N, chalcogens and halogens. Every structure, vibration and energy here is from DFT or beyond. ", "energies": "Final energies are single points by PySCF, in the def2-TZVPD basis with density fitting, in SMD's continuum of water at 25 °C, with SMD18's radii for Br and I and at least 2 Å for each metal. Elements past Kr have def2's scalar-relativistic core potentials, and there is no other relativity, no spin–orbit coupling and no counterpoise correction. The second continuum is C-PCM, with 1.2 times the van der Waals radii (1.32 Å for H, and at least 2.4 Å for metals) and no surface tensions. The values in a vacuum are on the same structures. There most ions with two or more negative charges don't bind their last electrons, which only the basis holds in. CCSD(T) is a composite estimate of its basis limit in a vacuum, with ωB97M-V's solvation energy added: Hartree–Fock in quadruple zeta, MP2's correlation extrapolated from triple and quadruple zeta (both by PySCF), and Psi4's DLPNO-CCSD(T) less its local MP2 in triple zeta, with its normal cut-offs, but for a tight one on pairs and looser ones on triples. The bases are jun-cc-pV(n+d)Z for H, B to F and Al to Cl, cc-pwCVnZ for the d block, and aug-cc-pwCVnZ less its highest diffuse shell for the heavier p block, with core potentials from Cu on. The d block's outer cores and the heavier p block's d shells are correlated, and other cores are frozen. On 14 small reactions of ours, the local approximation was 0.014 eV (0.6% of their mean size) from canonical CCSD(T) on average, and at most 0.04 eV (3%), and bound every complex a little too weakly.", "charges_and_bond_orders": "Charges, Wiberg's bond orders (both in intrinsic atomic orbitals) and frontier levels are ωB97M-V's in SMD. Atoms are numbered by their lines in that point's own structure, and angles are in degrees.", "free_energies": "A free energy adds to each method's energy the zero-point and thermal terms of a rigid rotor and harmonic oscillator, with Grimme's free-rotor entropy for soft modes, at 1 mol/L. Each state is the lowest arrangement that was found for it, with no symmetry number or entropy of conformers, so values are for one bond. Changes of conformer and of hydrogen bonds, the moves of protons away from an intermediate's centre or within the reactants' and products' complexes, and a metal's uptake of water are all taken to be fast.", "barriers_and_rates": "The barrier is the largest rise in free energy along the path, from the separate reactants, their complex, or any intermediate that is reached before that rise's top. B3LYP-D4, with estimated thermal terms, judges which minima off the path are so reached. But where such a minimum seemed deep enough to raise the barrier, and its way in lay within about 30 kJ/mol of that top, ωB97M-V at 25 °C settles it for all methods. Every method's barrier is along the path that is lowest by ωB97M-V, which needn't be its own lowest. Rates are Eyring's, with no tunnelling or recrossing. The continuum is that of pure water at 25 °C at every temperature, which is a rough stand-in for a hot or concentrated bath, and its own entropy is counted in the energy. Bringing molecules together costs a gas's entropy here, so a barrier from the separate reactants probably grows too fast with temperature, by roughly 15 kJ/mol in 100 K, and these rates give no reliable activation energy."}, "known_errors": "These calculations missed their check against measurements, in every method. On 31 measured rates of molecules in water, ωB97M-V's barriers are 13 kJ/mol (17%) off on average, which is over a hundredfold in rate. It orders 49 of 53 clearly different pairs of molecules' rates rightly, but its differences are about as far off as the measured ones are large. Against 19 etch rates of Si, Ge and their compounds, each taken as one site's barrier, it's 27 kJ/mol (30%) off, and orders only 16 of 21 clear pairs rightly, so it doesn't predict selectivities. Its 22 activation energies are 30 kJ/mol (51%) too low on average. No molecule tested an oxidation, fluoride's attack on Si, or any bond of Si or Ge but Si–O, and nothing tested HfO₂, ZrO₂, a low-k film or any III–V compound but AlN. For Si–Si and Si–H bonds, ωB97M-V's barriers are 4 kJ/mol (5%) off on average against five etch rates of silicon, in baths with no oxidant. In our own tests, three new searches in place of the one, with an earlier and less thorough way of following them up, moved 102 barriers by 4 kJ/mol (6%) on average, 13 of them by over 10, and by at most 26. Converging and vibrating the structures again in a triple-zeta basis on every atom moved 21 smaller cases' barriers by 1.2 kJ/mol (1.4%) on average, and by at most 4. The forces leave out the grid's response. Adding it, on a finer grid, moved 34 structures' free energies by 0.3 kJ/mol on average (0.4% of a typical barrier), and by at most 3.", "separate_reactants": {"about": "The zero of every level is the cluster alone at 1 mol/L, and the etchant together with its waters at 13.8 mol/L, which is pure water's 55.3 shared among such clusters, each in the continuum.", "cluster": {"centre": "Si2", "centre's_charge": 0.87, "centre's_neighbours": [{"atoms": "Si2–H5", "group": "H, which leaves", "length_ang": 1.489, "bond_order": 0.91, "charge": -0.18}, {"atoms": "Si2–O1", "group": "OH", "length_ang": 1.669, "bond_order": 0.75, "charge": -0.92, "hydrogen_bonds_accepted": 0, "angle_from_the_leaving_atom": 110}, {"atoms": "Si2–Si3", "group": "SiH₃", "length_ang": 2.346, "bond_order": 0.99, "charge": 0.37, "angle_from_the_leaving_atom": 111}, {"atoms": "Si2–H6", "group": "H", "length_ang": 1.489, "bond_order": 0.9, "charge": -0.18, "angle_from_the_leaving_atom": 107}], "highest_filled_eV": -10.13, "lowest_empty_eV": 0.879}, "etchant_with_its_waters": {"molecules": "4 H₂O", "highest_filled_eV": -11.552}}, "mechanism": "associative: the centre takes a new group, and the bond breaks afterwards", "lowest_path_found": [{"point": "the reactants' complex", "molecules": "Si₂H₆O + 4 H₂O", "free_energy_at_25_C_kJ_per_mol": {"ωB97M-V": 16.7, "PBE0-D3(BJ)": 10.7, "r²SCAN-D4": 11.2, "LC-ωPBE-D3(BJ)": 15.4, "CCSD(T)": 18.2, "ωB97M-V in C-PCM": 17.1}, "energy_without_thermal_terms_by_ωB97M-V_kJ_per_mol": -28.5, "centre": "Si2", "centre's_charge": 0.86, "centre's_neighbours": [{"atoms": "Si2–H4", "group": "H, which leaves", "length_ang": 1.485, "bond_order": 0.93, "charge": -0.16}, {"atoms": "Si2–O1", "group": "OH", "length_ang": 1.663, "bond_order": 0.75, "charge": -0.91, "hydrogen_bonds_accepted": 1, "angle_from_the_leaving_atom": 106}, {"atoms": "Si2–Si3", "group": "SiH₃", "length_ang": 2.353, "bond_order": 0.97, "charge": 0.34, "angle_from_the_leaving_atom": 111}, {"atoms": "Si2–H10", "group": "H", "length_ang": 1.489, "bond_order": 0.91, "charge": -0.17, "angle_from_the_leaving_atom": 108}]}, {"point": "saddle 1", "what": "Between the two ends of its descents, Si2–O6 forms, H15 moves from O8 to O5 and H20 moves from O6 to O8.", "unstable_mode_per_cm": "732i", "that_mode_mostly_changes": ["O5–H15", "O8–H15"], "free_energy_at_25_C_kJ_per_mol": {"ωB97M-V": 91.3, "PBE0-D3(BJ)": 79.4, "r²SCAN-D4": 72.7, "LC-ωPBE-D3(BJ)": 88.6, "CCSD(T)": 103.5, "ωB97M-V in C-PCM": 98.1}, "energy_without_thermal_terms_by_ωB97M-V_kJ_per_mol": 48.8, "note": "By ωB97M-V, with the thermal terms, it lies under a neighbouring minimum, and so is no barrier from that side.", "centre": "Si2", "centre's_charge": 0.93, "centre's_neighbours": [{"atoms": "Si2–H4", "group": "H, which leaves", "length_ang": 1.564, "bond_order": 0.77, "charge": -0.3}, {"atoms": "Si2–O1", "group": "OH", "length_ang": 1.733, "bond_order": 0.62, "charge": -0.87, "hydrogen_bonds_accepted": 1, "angle_from_the_leaving_atom": 90}, {"atoms": "Si2–Si3", "group": "SiH₃", "length_ang": 2.363, "bond_order": 0.92, "charge": 0.28, "angle_from_the_leaving_atom": 89}, {"atoms": "Si2–O6", "group": "OH", "length_ang": 1.855, "bond_order": 0.42, "charge": -0.88, "hydrogen_bonds_accepted": 1, "angle_from_the_leaving_atom": 174}, {"atoms": "Si2–H10", "group": "H", "length_ang": 1.503, "bond_order": 0.86, "charge": -0.21, "angle_from_the_leaving_atom": 92}], "other_changing_bonds": [{"atoms": "O5–H15", "length_ang": 1.215, "bond_order": 0.42}, {"atoms": "O6–H20", "length_ang": 1.447, "bond_order": 0.24}, {"atoms": "O8–H15", "length_ang": 1.206, "bond_order": 0.42}, {"atoms": "O8–H20", "length_ang": 1.06, "bond_order": 0.6}]}, {"point": "intermediate 1", "what": "an adduct", "molecules": "Si₂H₇O₂⁻ + H₃O⁺ + 2 H₂O", "free_energy_at_25_C_kJ_per_mol": {"ωB97M-V": 94.7, "PBE0-D3(BJ)": 85.2, "r²SCAN-D4": 80.1, "LC-ωPBE-D3(BJ)": 94.1, "CCSD(T)": 105.2, "ωB97M-V in C-PCM": 102.9}, "energy_without_thermal_terms_by_ωB97M-V_kJ_per_mol": 42.8, "centre": "Si2", "centre's_charge": 0.94, "centre's_neighbours": [{"atoms": "Si2–H4", "group": "H, which leaves", "length_ang": 1.566, "bond_order": 0.77, "charge": -0.3}, {"atoms": "Si2–O1", "group": "OH", "length_ang": 1.75, "bond_order": 0.6, "charge": -0.85, "hydrogen_bonds_accepted": 1, "angle_from_the_leaving_atom": 88}, {"atoms": "Si2–Si3", "group": "SiH₃", "length_ang": 2.363, "bond_order": 0.92, "charge": 0.28, "angle_from_the_leaving_atom": 89}, {"atoms": "Si2–O6", "group": "OH", "length_ang": 1.819, "bond_order": 0.46, "charge": -0.92, "hydrogen_bonds_accepted": 1, "angle_from_the_leaving_atom": 173}, {"atoms": "Si2–H10", "group": "H", "length_ang": 1.505, "bond_order": 0.86, "charge": -0.22, "angle_from_the_leaving_atom": 92}]}, {"point": "saddle 2", "what": "Between the two ends of its descents, Si2–H4 breaks and H20 moves from O8 to H4.", "unstable_mode_per_cm": "984i", "that_mode_mostly_changes": ["H4–H20", "O8–H20"], "free_energy_at_25_C_kJ_per_mol": {"ωB97M-V": 105.5, "PBE0-D3(BJ)": 90.9, "r²SCAN-D4": 77.5, "LC-ωPBE-D3(BJ)": 106.8, "CCSD(T)": 114.7, "ωB97M-V in C-PCM": 107.9}, "energy_without_thermal_terms_by_ωB97M-V_kJ_per_mol": 61.5, "centre": "Si2", "centre's_charge": 1.11, "centre's_neighbours": [{"atoms": "Si2–H4", "group": "H, which leaves", "length_ang": 1.736, "bond_order": 0.35, "charge": -0.29}, {"atoms": "Si2–O1", "group": "OH", "length_ang": 1.703, "bond_order": 0.67, "charge": -0.88, "hydrogen_bonds_accepted": 1, "angle_from_the_leaving_atom": 85}, {"atoms": "Si2–Si3", "group": "SiH₃", "length_ang": 2.354, "bond_order": 0.91, "charge": 0.31, "angle_from_the_leaving_atom": 79}, {"atoms": "Si2–O6", "group": "OH", "length_ang": 1.703, "bond_order": 0.67, "charge": -0.88, "hydrogen_bonds_accepted": 1, "angle_from_the_leaving_atom": 84}, {"atoms": "Si2–H10", "group": "H", "length_ang": 1.525, "bond_order": 0.78, "charge": -0.27, "angle_from_the_leaving_atom": 180}], "other_changing_bonds": [{"atoms": "H4–H20", "length_ang": 1.041, "bond_order": 0.35}, {"atoms": "O8–H20", "length_ang": 1.192, "bond_order": 0.46}]}, {"point": "the products' complex", "molecules": "Si₂H₆O₂ + H₂ + 3 H₂O", "free_energy_at_25_C_kJ_per_mol": {"ωB97M-V": -71.0, "PBE0-D3(BJ)": -65.9, "r²SCAN-D4": -77.3, "LC-ωPBE-D3(BJ)": -68.4, "CCSD(T)": -69.7, "ωB97M-V in C-PCM": -72.4}, "energy_without_thermal_terms_by_ωB97M-V_kJ_per_mol": -87.9, "centre": "Si2", "centre's_charge": 1.23, "centre's_neighbours": [{"atoms": "Si2–H4", "group": "H₂, which leaves", "length_ang": 3.721, "bond_order": 0, "charge": -0.0}, {"atoms": "Si2–O1", "group": "OH", "length_ang": 1.648, "bond_order": 0.78, "charge": -0.94, "hydrogen_bonds_accepted": 0}, {"atoms": "Si2–Si3", "group": "SiH₃", "length_ang": 2.357, "bond_order": 0.92, "charge": 0.28}, {"atoms": "Si2–O7", "group": "OH", "length_ang": 1.653, "bond_order": 0.76, "charge": -0.93, "hydrogen_bonds_accepted": 0}, {"atoms": "Si2–H10", "group": "H", "length_ang": 1.481, "bond_order": 0.89, "charge": -0.19}], "imaginary_modes_counted_as_real_per_cm": ["15i"]}], "barrier": {"at_25_C_kJ_per_mol": {"ωB97M-V": 105.5, "PBE0-D3(BJ)": 90.9, "r²SCAN-D4": 80.1, "LC-ωPBE-D3(BJ)": 106.8, "CCSD(T)": 114.7, "ωB97M-V in C-PCM": 107.9}, "range_over_the_methods_kJ_per_mol": 34.6, "that_range_as_percent_of_ωB97M-V's_barrier": 33, "by_ωB97M-V_it_runs": "from the separate reactants to saddle 2", "its_parts_by_ωB97M-V_kJ_per_mol": {"energy_in_a_vacuum": 54.0, "the_continuum": 7.5, "zero_point_energy": -0.8, "thermal_enthalpy": -4.2, "minus_T_times_entropy": 49.0}, "the_same_rise_by_the_structures'_B3LYP-D4_kJ_per_mol": 111.8}, "rates": [{"celsius": 25, "barrier_by_ωB97M-V_kJ_per_mol": 105.5, "log10_of_the_rate_per_second_in_pure_water": {"ωB97M-V": -5.7, "PBE0-D3(BJ)": -3.1, "r²SCAN-D4": -1.2, "LC-ωPBE-D3(BJ)": -5.9, "CCSD(T)": -7.3, "ωB97M-V in C-PCM": -6.1}}, {"celsius": 80, "barrier_by_ωB97M-V_kJ_per_mol": 114.8, "log10_of_the_rate_per_second_in_pure_water": {"ωB97M-V": -4.1, "PBE0-D3(BJ)": -2.0, "r²SCAN-D4": -0.3, "LC-ωPBE-D3(BJ)": -4.3, "CCSD(T)": -5.5, "ωB97M-V in C-PCM": -4.5}}, {"celsius": 160, "barrier_by_ωB97M-V_kJ_per_mol": 128.6, "log10_of_the_rate_per_second_in_pure_water": {"ωB97M-V": -2.6, "PBE0-D3(BJ)": -0.8, "r²SCAN-D4": 0.6, "LC-ωPBE-D3(BJ)": -2.7, "CCSD(T)": -3.7, "ωB97M-V in C-PCM": -2.9}}], "net_reaction": {"about": "That bond's reaction with the neutral reagent, between separate molecules in the continuum with no explicit water, each at 1 mol/L but for water, which is pure. Against eight measured equilibria, ωB97M-V's net reactions are 28 kJ/mol (109%) too favourable for the four in which HF replaces a borate's OH, and 6 (47%) off on average for the rest.", "smiles": "O + O[SiH2][SiH3] >> O[SiH](O)[SiH3] + [H][H]", "free_energy_at_25_C_kJ_per_mol": {"ωB97M-V": -78.4, "PBE0-D3(BJ)": -70.6, "r²SCAN-D4": -82.7, "LC-ωPBE-D3(BJ)": -74.2, "CCSD(T)": -77.1, "ωB97M-V in C-PCM": -85.9}, "energy_without_thermal_terms_by_ωB97M-V_kJ_per_mol": -66.6}, "other_saddles_or_held_points": {"about": "These are the structures' own B3LYP-D4 energies, with no thermal terms, above the reactants' complex. None is on the paths above.", "list": [{"between": ["the reactants' complex", "an adduct"], "is_a_saddle": true, "energy_kJ_per_mol": 85.2, "changing_bonds_ang": ["Si–O 1.91"]}, {"between": ["the reactants' complex", "a side reaction's product"], "is_a_saddle": true, "energy_kJ_per_mol": 92.3, "changing_bonds_ang": ["O–H 1.54", "O–H 1.53", "O–H 1.03", "O–H 1.18", "O–H 1.23", "O–H 1.02"]}, {"between": ["the reactants' complex", "the products' complex"], "is_a_saddle": true, "energy_kJ_per_mol": 113.9, "changing_bonds_ang": ["Si–H 1.65", "H–H 1.37", "O–H 1.03", "O–H 1.15", "O–H 1.29"]}, {"between": ["intermediate 1", "an adduct"], "is_a_saddle": true, "energy_kJ_per_mol": 115.9, "changing_bonds_ang": ["O–H 1.14", "O–H 1.30"]}, {"between": ["the products' complex", "an adduct"], "is_a_saddle": true, "energy_kJ_per_mol": 120.5, "changing_bonds_ang": ["O–H 1.56", "Si–H 1.65", "H–H 1.30", "O–H 1.04", "O–H 1.14", "O–H 1.02", "O–H 1.29"]}]}, "starts_in_the_search": 9325, "series": ["Si(SiH₃)–H, with H or OH on the centre, in which what changes is the number of OH groups on the centre", "SiH(SiH₃)(OH)–H with each etchant"], "structures_ang": {"the separate cluster": ["O 1.200 1.192 0.939", "Si -0.329 0.684 0.506", "Si -0.036 -1.177 -0.893", "H 1.281 1.957 1.530", "H -1.120 0.325 1.715", "H -1.060 1.772 -0.199", "H 0.677 -2.265 -0.173", "H -1.366 -1.682 -1.326", "H 0.752 -0.807 -2.098"], "the reactants' complex": ["O -0.249 -0.533 1.765", "Si -0.967 0.962 1.880", "Si -0.463 2.325 0.029", "H -2.428 0.711 1.965", "O -1.332 -2.398 0.057", "O -0.680 -1.116 -2.268", "O 1.897 -0.349 -1.790", "O 2.242 -0.591 0.885", "H 0.711 -0.558 1.471", "H -0.543 1.652 3.130", "H -0.982 1.730 -1.231", "H -1.091 3.663 0.209", "H 1.005 2.512 -0.107", "H -0.995 -1.759 0.730", "H -0.981 -1.576 -1.444", "H 0.969 -0.639 -1.993", "H -1.207 -0.302 -2.304", "H 2.466 -0.945 -2.300", "H -2.281 -2.479 0.237", "H 2.161 -0.491 -0.101", "H 2.746 0.183 1.179"], "saddle 1": ["O -0.787 0.974 -1.518", "Si -1.445 1.281 0.055", "Si -0.128 0.868 1.973", "H -0.877 2.737 -0.004", "O 0.865 -1.076 -1.778", "O -2.106 -0.448 -0.069", "O 3.067 -0.431 -0.400", "O -0.569 -2.398 -0.362", "H 0.285 -0.253 -1.760", "H -2.842 1.770 0.315", "H -0.311 -0.430 2.693", "H 1.327 0.930 1.621", "H -0.329 1.947 2.988", "H 3.658 0.184 -0.864", "H 0.223 -1.816 -1.060", "H -2.757 -0.607 0.630", "H 1.705 -0.828 -1.297", "H -0.142 -2.616 0.483", "H 2.761 0.063 0.379", "H -1.256 -1.615 -0.169", "H -0.343 1.765 -1.857"], "intermediate 1": ["O -0.702 0.956 -1.505", "Si -1.427 1.270 0.056", "Si -0.166 0.843 2.008", "H -0.809 2.708 -0.005", "O 0.841 -1.045 -1.765", "O -2.112 -0.408 -0.104", "O 3.009 -0.368 -0.495", "O -0.574 -2.516 -0.264", "H 0.216 -0.217 -1.712", "H -2.808 1.826 0.277", "H -0.438 -0.418 2.766", "H 1.294 0.798 1.675", "H -0.306 1.963 2.989", "H 3.571 0.250 -0.990", "H 0.365 -1.742 -1.162", "H -2.799 -0.548 0.564", "H 1.704 -0.782 -1.296", "H -0.166 -2.689 0.598", "H 2.734 0.123 0.298", "H -1.209 -1.741 -0.119", "H -0.218 1.736 -1.815"], "saddle 2": ["O 0.607 -1.568 -0.569", "Si -0.803 -0.664 -0.872", "Si -2.796 -1.290 0.214", "H -0.535 -0.023 0.718", "O 1.109 2.811 -0.381", "O -0.626 0.953 -1.374", "O 2.835 -0.785 0.794", "O 1.186 1.091 1.602", "H 0.844 -2.145 -1.313", "H -1.034 -1.224 -2.271", "H -3.797 -2.044 -0.601", "H -2.471 -2.135 1.401", "H -3.482 -0.071 0.734", "H 0.645 3.642 -0.195", "H 1.939 0.451 1.398", "H 2.071 -1.172 0.295", "H -0.722 1.054 -2.335", "H 0.436 2.219 -0.804", "H 3.068 -1.446 1.464", "H 0.256 0.498 1.151", "H 1.270 1.849 0.944"], "the products' complex": ["O -0.192 -1.049 -2.127", "Si 0.681 0.341 -1.977", "Si -0.680 2.071 -1.134", "H 1.160 -2.528 0.344", "O -0.930 -0.739 2.158", "O -2.019 -1.490 -0.225", "O 2.021 0.170 -1.024", "O 1.575 0.390 1.667", "H -0.876 -1.240 -1.426", "H 1.212 0.626 -3.330", "H 0.031 3.378 -1.199", "H -1.940 2.193 -1.918", "H -1.043 1.820 0.286", "H -0.051 -0.320 2.007", "H 1.195 -2.980 0.955", "H -2.788 -0.920 -0.379", "H -1.648 -1.193 0.645", "H 1.903 0.229 -0.045", "H -1.463 -0.052 2.585", "H 2.259 -0.032 2.212", "H 1.594 1.326 1.924"]}, "run_times": ["search by a learned potential (OrbMol-v2) plus a model of solvation, 2 runs (12 to 21 atoms): 287 to 2,045 s each on 16 vCPUs (AMD EPYC).", "convergence of saddles, with the descents to their ends, by B3LYP-D4 in C-PCM water, in PySCF, 5 runs (21 atoms): 399 to 725 s each on 8 vCPUs (AMD EPYC).", "relaxation of the lowest candidates by B3LYP-D4 in C-PCM water, in PySCF, 4 runs (21 atoms): 47 to 364 s each on 8 vCPUs (AMD EPYC, Intel Xeon).", "vibrations by B3LYP-D4 in C-PCM water, in PySCF, 5 runs (21 atoms): 327 to 405 s each on 16 vCPUs (AMD EPYC, Intel Xeon).", "def2-TZVPD single points in PySCF, in four functionals in SMD water, and in ωB97M-V also in C-PCM and a vacuum, 12 runs (2 to 21 atoms): 5 to 408 s each on 4 vCPUs (AMD EPYC, Intel Xeon).", "search by a learned potential (OrbMol-v2) plus a model of solvation, 4 runs (2 to 10 atoms): 10 to 215 s each on 4 vCPUs (AMD EPYC).", "relaxation of the lowest candidates by B3LYP-D4 in C-PCM water, in PySCF, 5 runs (2 to 12 atoms): 12 to 133 s each on 4 vCPUs (AMD EPYC).", "vibrations by B3LYP-D4 in C-PCM water, in PySCF, 5 runs (2 to 12 atoms): 4 to 235 s each on 4 vCPUs (AMD EPYC, Intel Xeon)."]}